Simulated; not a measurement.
{"formula": "ZrSe2", "space_group": "P-3m1", "property": "the optical frequencies, with the atoms that move in each", "method": {"name": "lattice dynamics at Γ, starting from the crystal as relaxed in LDA", "program": "our DFT code", "run_in": "LDA", "as_run": ["Our DFT code calculated the vibrations at Γ by perturbation theory in LDA, for the relaxed crystal."], "in_general": "The harmonic frequencies at the zone centre of the primitive cell are calculated in the ground state's own method and magnetic order, for a metal or an insulator. They leave out the longitudinal shift, anharmonicity and the rest of the zone, so they can't show that a crystal is stable. Against 15 or more crystals' measurements, r²SCAN's and HSE06's highest frequency was typically 2 or 3% off, more if soft. Our DFT code gives the force constants, or VASP the forces on displaced atoms, from which our own scripts take them. The scripts impose the crystal's symmetry and the acoustic sum rule, and find the modes."}, "notes": ["Our DFT code calculated the vibrations at Γ by perturbation theory in LDA, for the relaxed crystal."], "structure": {"cell": {"a": 3.694, "c": 5.954}, "sites": [["Zr", "1a", 0, 0, 0], ["Se", "2d", "1/3", "2/3", 0.2659]], "relaxed_in": "LDA", "starting_structure": "a calculated one from the Materials Project"}, "values": {"lowest_optical_vibration_at_Γ_in_cm⁻¹": 116, "highest_vibration_at_Γ_without_the_longitudinal_shift_in_cm⁻¹": 251}, "notes_on_the_results": {"notes": ["Optical vibrations at Γ in cm⁻¹, each with the element that has the largest share of its kinetic energy: 116 (×2, 63% Zr), 147 (×2, 100% Se), 195 (100% Se), 251 (63% Zr).", "Each element's frequency in cm⁻¹, if one of its atoms moved in every primitive cell, all in step, with the other atoms held, as a root mean square over sites and directions: Zr 138 and Se 138. That leaves out the forces between an atom and its own copies, the nearest 3.7 Å away, so an atom that moved alone could be far faster. The root mean square of all the frequencies at Γ, with the three acoustic ones as zero, is 138 cm⁻¹."]}, "run_times": {"this_calculation": ["Our DFT code, LDA DFPT Γ-point phonons with their ground state (3 atoms, 3,564 k-points): 39 s on 16 vCPUs (AMD EPYC)."]}}